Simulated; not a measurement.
{"formula": "CdFeCl14", "space_group": "P1", "property": "effective masses", "method": {"name": "r²SCAN+rVV10 without spin–orbit coupling or phonons, as the bare bands' conductivity masses, averaged over each edge's carriers at 300 K", "program": "The DFT code and BoltzTraP2 26.3.1"}, "notes": ["A carrier's mass is the harmonic mean over directions.", "The distance to the next band is the least at one k-point, among the states within 0.1 eV of the edge.", "The moments are held in their order, which a real crystal may have lost at 300 K. Another order, even of nearly the same energy, can halve or double a heavy mass.", "Values are capped at 50 mₑ. A heavier mass is only rough, and the interpolation's noise can make it far too light.", "The remaining notes are on the crystal's structure and ground state.", "DFT overbinds the Cl₃⁻ ion. In our test of the free ion, Cl⁻ and Cl₂ bind by 1.07 eV in CCSD(T), but by 1.50 in r²SCAN and 1.29 in HSE06. So a crystal that holds it can seem more stable than it is, by about that difference for each ion. In our tests on three salts of Br₃⁻ and I₃⁻, which are measured from the solid halogens, r²SCAN and HSE06 differed by under 0.1 eV, against 0.6 to 0.7 for those of F₃⁻.", "Without a U, the gap in r²SCAN+rVV10 of a compound with moments on an open d shell can be several times too narrow.", "r²SCAN+rVV10 can choose the wrong magnetic order, or give one to a crystal that really has none."], "caution": "Some of these results are doubtful; see the notes after them.", "values": {"electron_mass_mₑ": "over 50", "electron_masses_by_direction_mₑ": {"along [1−10]": 31, "at 4° from the normal to the ab plane": "over 50", "at 4° from [110]": "over 50"}, "electron_density_of_states_mass_mₑ": 13, "effective_density_of_conduction_states_at_300_K_per_cm3": 1.2e+21, "distance_to_the_next_conduction_band_of_its_spin_eV": 1.61, "hole_mass_mₑ": 15, "hole_masses_by_direction_mₑ": {"at 27° from [101]": 9.7, "at 17° from [10−1]": 14, "at 22° from the normal to the ac plane": 29}, "hole_density_of_states_mass_mₑ": 8.7, "effective_density_of_valence_states_at_300_K_per_cm3": 6.4e+20, "distance_to_the_next_valence_band_of_its_spin_eV": 0.02}, "structure": {"cell": {"a": 6.924, "b": 7.142, "c": 10.941, "alpha": 72.89, "beta": 75.07, "gamma": 62.04}, "sites": [["Cd", "1a", 0, 0, 0], ["Fe", "1a", 0.2567, 0.7554, 0.7411], ["Cl", "1a", 0.1128, 0.4737, 0.5349], ["Cl", "1a", 0.219, 0.1978, 0.101], ["Cl", "1a", 0.3764, 0.8927, 0.8511], ["Cl", "1a", 0.4328, 0.4043, 0.7737], ["Cl", "1a", 0.2722, 0.9141, 0.5403], ["Cl", "1a", 0.516, 0.5532, 0.3868], ["Cl", "1a", 0.5261, 1.0036, 0.1502], ["Cl", "1a", 0.6364, 0.4556, 0.2132], ["Cl", "1a", 0.7901, 0.3869, 0.9813], ["Cl", "1a", 0.819, 0.9577, 0.3892], ["Cl", "1a", 0.6863, 0.093, 0.5471], ["Cl", "1a", 0.8416, 0.4446, 0.6431], ["Cl", "1a", 0.9938, 0.7389, 0.2002], ["Cl", "1a", 0.9061, 0.855, 0.8374]], "relaxed_in": "r²SCAN+rVV10", "starting_structure": "a calculated one from the Alexandria database"}, "ground_state": {"method": "r²SCAN+rVV10", "program": "dft", "energy_above_hull_meV_per_atom": 96, "magnetic_order": "antiferromagnetic"}, "notes_on_the_results": {"notes": ["Electrons: 31.3 mₑ along [1−10], 720 at 4° from the normal to the ab plane and 3100 at 4° from [110], with a harmonic mean of 89. Their density-of-states mass, with all bands and valleys, is 13.0 mₑ. At the edge's own wavevector, the next band of its spin lies 1.67 eV higher. Among the states within 0.1 eV of the edge, that vertical distance falls to about 1.61 eV.", "The gap of these bands, 0.29 eV, is well under HSE06's, 0.73, but HSE06 can overstate the gaps of such compounds, so either may be the nearer.", "The real crystal may be a metal, without these band edges.", "The magnetic cell is twice as large as the crystal's primitive cell. That folds the bands, so the next band can be the same one, brought from another wavevector.", "The remaining notes are on the crystal's structure and ground state.", "The crystal's relaxation moved far from the starting structure."], "on_the_method": {"known_error": "We have no test on magnets or on crystals of molecules or on bands as narrow as its electrons' and holes', whose masses depend strongly on the functional, and whose real carriers often hop as small polarons."}}, "run_times": {"this_property": ["r²SCAN+rVV10 single point with band energies, 7 runs (32 atoms, 48 k-points, spin-polarised): from 67 s (bands at 1 k-point) to 9.3 min (bands at 160 k-points) on 16 vCPUs (Intel Xeon), summing to 43 min.", "BoltzTraP2, band interpolation and Boltzmann transport (32 atoms, 28 bands, 125 irreducible k-points): 4 s on 4 vCPUs (Intel Xeon).", "Together these used 12 vCPU-hours."]}}